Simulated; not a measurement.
{"material": "HfO2 with Y on 12.5% of the cation sites and W on 6.25% of the cation sites, stress-free", "series": ["Fluorite oxides with 4 Y on cation sites and 2 W on cation sites, in a cell of 32 formula units, stress-free: the host changes", "HfO2 with 4 X on cation sites and 2 W on cation sites, in a cell of 32 formula units, stress-free: the element X changes", "HfO2 with 2n Y on cation sites and n W on cation sites, in a cell of 32 formula units, stress-free: the number n changes"], "method": "Plane-wave PAW DFT in our DFT code, with static nuclei, in a neutral periodic cell of 32 formula units, Hf26Y4W2O64. Structures were searched with the learned potential PET-MAD, which also proposed the steps, and relaxed on r²SCAN+rVV10's forces at the k-point (¼, ¼, ¼). Values in r²SCAN, PBEsol and LDA are each relaxed again in that functional, on its own lattice, and HSE06's are single points on the r²SCAN+rVV10 structures. Energies, gaps and charges are taken on four k-points that include Γ, after a search for lower electronic states, which also tries spin in the main method, and in the others if the gap is narrow. A gap is between the last filled and the first empty level there, a defect's included. The smooth cutoff is centred at 570 eV, or 510 eV in HSE06. The cell's edges are free and its angles held, but for the monoclinic phase's own. The polar phase's long axis is a, its polar and spacer layers alternate along b, and its polar axis is c. Space groups are those of the pure oxides. Each phase was tested for a plateau by relaxing its atoms further, towards 0.001 eV/Å, and then its cell if they moved, and any fall of over 0.5 meV per formula unit was kept. The cations are in one fixed quasi-random arrangement. Coordinations are Hoppe's effective ones, with their weighted bond lengths. The search for the tetragonal phase leans against forms in which Hf and Zr lose their eighth bond, and of two searches for a sevenfold phase, one that keeps it whole is preferred to one that half collapses. Two cells' levels are lined up by the mean electrostatic potential at their O atoms. There is no vibrational, surface or interface energy.", "known_errors": ["The checks against measurements give mean differences, for r²SCAN+rVV10 unless another method is named. Our marks were set beforehand. A value's is in brackets, and changes between compositions or stresses have to be within 50% of their size, with 80% going the right way.", "The polar phase's lattice constants, against measured ones of HfO2 with Ce, Y or Zr and of ZrO2: 0.6% off on 16 values (mark 1%). This met our marks.", "The HSE06 gap, against a film of Hf0.5Zr0.5O2: 6% too high on 1 value (mark 10%). This met our marks.", "The tetragonal phase's energy over the monoclinic's at 0 K, against the heats of that change in hot HfO2 and ZrO2: 28% too high on 2 values (mark 30%); the change is 98% off. This missed our marks.", "Whether the dopants with which one lab found a high remanent polarisation (Y, La, Sr, Ba, Nd, Sm and Er) favour polar over monoclinic HfO2, at 6.25%, more than those with a low one (Al, Ga, In, Mg, Co and Ni): 42 of 42 pairs go the right way. This met our marks. The order within either group wasn't tested.", "Which way HfO2's phases move with more Y, Sr, Ba, Mg or Ce, against experiment: 5 of 6 go the right way. This met our marks. The wrong one is Mg's.", "Other dopants weren't checked, nor the effects of vacancies or strain.", "VASP's r²SCAN+rVV10 differs by 6% on 23 energies (of 36 meV per formula unit on average).", "In undoped crystals, on 33 energies (of 47 meV per formula unit on average), the differences from the RPA are 6% for r²SCAN+rVV10, 33% for r²SCAN, 13% for PBEsol, 35% for LDA and 50% for HSE06.", "A doped cell's stress-free phases are searched twice, the second time harder. So a lower form may remain.", "Another quasi-random arrangement of the dopants changed 84 energies between phases by 24% on average, and 28 meV per formula unit at most."], "doubts": ["Some of these results are doubtful; see the notes after them."], "energy_over_the_polar_phase_meV_per_formula_unit": {"monoclinic (P2₁/c)": {"r²SCAN+rVV10": -35.4, "r²SCAN": -49.6, "PBEsol": -52.7, "LDA": -43.8, "HSE06": -57.4, "methods_agree_on_the_sign": "yes"}, "antipolar orthorhombic (Pbca)": {"r²SCAN+rVV10": -10.8, "r²SCAN": -5.4, "PBEsol": -8.4, "LDA": -12.0, "HSE06": -2.1, "methods_agree_on_the_sign": "yes"}, "tetragonal (P4₂/nmc)": {"r²SCAN+rVV10": -0.8, "r²SCAN": 0.5, "PBEsol": -1.4, "LDA": -5.5, "HSE06": -6.4, "methods_agree_on_the_sign": "too close to tell"}, "non-polar orthorhombic (Pbcn)": {"r²SCAN+rVV10": 56.3, "r²SCAN": 14.4, "PBEsol": 51.5, "HSE06": -9.6, "methods_agree_on_the_sign": "no among these, but there is no value in LDA"}}, "lowest_of_these": {"r²SCAN+rVV10": "monoclinic", "r²SCAN": "monoclinic", "PBEsol": "monoclinic", "LDA": "monoclinic", "HSE06": "monoclinic"}, "r²SCAN+rVV10_over_the_polar_phase_in_two_other_quasi_random_arrangements_searched_once_meV_per_formula_unit": [{"monoclinic": -30.3, "antipolar": -9.6, "tetragonal": 16.5, "Pbcn": 49.0}, {"monoclinic": -21.9, "antipolar": -18.1, "tetragonal": 9.4, "Pbcn": 32.0}], "changes": {"from": "HfO2, stress-free", "the monoclinic (P2₁/c) phase's energy over the polar phase's, in meV per formula unit": {"r²SCAN+rVV10": 8.8, "r²SCAN": 12.1, "PBEsol": 8.1, "LDA": 5.8, "HSE06": 11.9, "methods_agree_on_the_sign": "yes"}, "the antipolar orthorhombic (Pbca) phase's energy over the polar phase's, in meV per formula unit": {"r²SCAN+rVV10": 9.0, "r²SCAN": 10.6, "PBEsol": 8.3, "LDA": 6.6, "HSE06": 11.3, "methods_agree_on_the_sign": "yes"}, "the tetragonal (P4₂/nmc) phase's energy over the polar phase's, in meV per formula unit": {"r²SCAN+rVV10": -82.1, "r²SCAN": -82.2, "PBEsol": -76.7, "LDA": -73.8, "HSE06": -83.6, "methods_agree_on_the_sign": "yes"}, "the non-polar orthorhombic (Pbcn) phase's energy over the polar phase's, in meV per formula unit": {"r²SCAN+rVV10": -9.6, "r²SCAN": -6.0, "PBEsol": -11.1, "HSE06": -5.5, "methods_agree_on_the_sign": "yes among these, but there is no value in LDA"}, "the polar phase's gap, in eV": {"r²SCAN+rVV10": -2.26, "r²SCAN": -2.23, "PBEsol": -2.03, "LDA": -2.06, "HSE06": -2.39, "methods_agree_on_the_sign": "yes"}, "the polar phase's last filled and first empty levels, in eV": {"HSE06": [0.1, -2.3]}}, "phases": {"polar orthorhombic (Pca2₁)": {"search": "PET-MAD relaxed 51 starts, of which 51 kept this phase, and r²SCAN+rVV10 refined 2.", "r²SCAN+rVV10": {"a_b_c_A": [5.27, 5.051, 5.075], "volume_per_cation_site_A3": 33.78, "by_element": {"Y": {"coordination": 6.7, "bond_A": 2.261, "bader_charge_e": 2.25}, "Hf": {"coordination": 6.6, "bond_A": 2.129, "bader_charge_e": 2.73}, "W": {"coordination": 5.6, "bond_A": 1.935, "bader_charge_e": 3.12}, "O": {"coordination": 3.2, "bond_A": 2.117, "bader_charge_e": -1.35}}, "mean_anion_shifts_from_fluorite_A": {"tetragonal_along_a": 0.358, "polar_along_c": 0.271, "antipolar_along_c": 0.275}, "rms_shift_from_the_pure_phase_A": 0.12}, "r²SCAN": {"a_b_c_A": [5.291, 5.065, 5.091]}, "PBEsol": {"a_b_c_A": [5.265, 5.05, 5.073]}, "LDA": {"a_b_c_A": [5.213, 5.008, 5.028]}, "gap_eV": {"r²SCAN+rVV10": 2.72, "r²SCAN": 2.75, "PBEsol": 2.35, "LDA": 2.31, "HSE06": 3.75}}, "monoclinic (P2₁/c)": {"search": "PET-MAD relaxed 51 starts, of which 51 kept this phase, and r²SCAN+rVV10 refined 2.", "r²SCAN+rVV10": {"a_b_c_A": [5.272, 5.12, 5.209], "angles_deg": [90.0, 90.0, 99.1], "volume_per_cation_site_A3": 34.71, "by_element": {"Y": {"coordination": 6.8, "bond_A": 2.251, "bader_charge_e": 2.24}, "Hf": {"coordination": 6.6, "bond_A": 2.126, "bader_charge_e": 2.72}, "W": {"coordination": 6.2, "bond_A": 1.969, "bader_charge_e": 3.13}, "O": {"coordination": 3.3, "bond_A": 2.122, "bader_charge_e": -1.34}}}, "r²SCAN": {"a_b_c_A": [5.32, 5.146, 5.204], "angles_deg": [90.0, 90.0, 99.3]}, "PBEsol": {"a_b_c_A": [5.287, 5.127, 5.199], "angles_deg": [90.0, 90.0, 99.5]}, "LDA": {"a_b_c_A": [5.225, 5.078, 5.165], "angles_deg": [90.0, 90.0, 99.4]}, "gap_eV": {"r²SCAN+rVV10": 2.74, "r²SCAN": 2.71, "PBEsol": 2.36, "LDA": 2.35, "HSE06": 3.76}, "last_filled_and_first_empty_levels'_shifts_from_the_polar_phase_eV": {"HSE06": [0.06, 0.08]}}, "antipolar orthorhombic (Pbca)": {"search": "PET-MAD relaxed 51 starts, of which 51 kept this phase, and r²SCAN+rVV10 refined 2.", "r²SCAN+rVV10": {"a_b_c_A": [5.244, 5.025, 5.077], "volume_per_cation_site_A3": 33.44, "by_element": {"Y": {"coordination": 6.8, "bond_A": 2.262, "bader_charge_e": 2.25}, "Hf": {"coordination": 6.7, "bond_A": 2.132, "bader_charge_e": 2.73}, "W": {"coordination": 6.2, "bond_A": 1.964, "bader_charge_e": 3.13}, "O": {"coordination": 3.3, "bond_A": 2.123, "bader_charge_e": -1.35}}}, "r²SCAN": {"a_b_c_A": [5.255, 5.041, 5.093]}, "PBEsol": {"a_b_c_A": [5.24, 5.023, 5.076]}, "LDA": {"a_b_c_A": [5.197, 4.98, 5.03]}, "gap_eV": {"r²SCAN+rVV10": 2.71, "r²SCAN": 2.74, "PBEsol": 2.35, "LDA": 2.3, "HSE06": 3.75}, "last_filled_and_first_empty_levels'_shifts_from_the_polar_phase_eV": {"HSE06": [-0.07, -0.06]}}, "tetragonal (P4₂/nmc)": {"search": "PET-MAD relaxed 75 starts, of which 75 kept this phase, and r²SCAN+rVV10 refined 12.", "r²SCAN+rVV10": {"a_b_c_A": [5.192, 5.111, 5.079], "volume_per_cation_site_A3": 33.7, "by_element": {"Y": {"coordination": 7.5, "bond_A": 2.305, "bader_charge_e": 2.26}, "Hf": {"coordination": 6.7, "bond_A": 2.139, "bader_charge_e": 2.74}, "W": {"coordination": 5.1, "bond_A": 1.874, "bader_charge_e": 3.13}, "O": {"coordination": 3.2, "bond_A": 2.123, "bader_charge_e": -1.35}}, "rms_shift_from_the_pure_phase_A": 0.33, "share_of_Hf_and_Zr_with_eight_bonds_of_those_that_vacancies_allow": 0.35}, "r²SCAN": {"a_b_c_A": [5.216, 5.123, 5.089]}, "PBEsol": {"a_b_c_A": [5.185, 5.108, 5.076]}, "LDA": {"a_b_c_A": [5.13, 5.066, 5.037]}, "gap_eV": {"r²SCAN+rVV10": 3.37, "r²SCAN": 3.39, "PBEsol": 3.01, "LDA": 2.99, "HSE06": 4.46}, "last_filled_and_first_empty_levels'_shifts_from_the_polar_phase_eV": {"HSE06": [-0.07, 0.64]}}, "non-polar orthorhombic (Pbcn)": {"search": "PET-MAD relaxed 51 starts, of which 51 kept this phase, and r²SCAN+rVV10 refined 2.", "r²SCAN+rVV10": {"a_b_c_A": [5.722, 4.947, 5.216], "volume_per_cation_site_A3": 36.91, "by_element": {"Y": {"coordination": 5.7, "bond_A": 2.22, "bader_charge_e": 2.26}, "Hf": {"coordination": 5.7, "bond_A": 2.079, "bader_charge_e": 2.73}, "W": {"coordination": 5.2, "bond_A": 1.893, "bader_charge_e": 3.15}, "O": {"coordination": 2.7, "bond_A": 2.067, "bader_charge_e": -1.35}}}, "r²SCAN": {"a_b_c_A": [5.766, 4.944, 5.242]}, "PBEsol": {"a_b_c_A": [5.728, 4.945, 5.215]}, "gap_eV": {"r²SCAN+rVV10": 3.22, "r²SCAN": 3.25, "PBEsol": 2.88, "HSE06": 4.25}, "last_filled_and_first_empty_levels'_shifts_from_the_polar_phase_eV": {"HSE06": [-0.25, 0.26]}}}, "r²SCAN+rVV10_structure_of_the_polar_phase": {"cell_A": [[10.54, 0.0, 0.0], [0.0, 10.103, 0.0], [0.0, 0.0, 10.151]], "fractional_positions": {"Y": "0.0141 0.0057 0.9961; 0.5118 0.5049 0.5065; 0.4881 0.7449 0.7496; 0.7370 0.5081 0.2526", "Hf": "0.0133 0.0095 0.5026; 0.9821 0.2401 0.2499; 0.9877 0.2434 0.7507; 0.0165 0.5089 0.9974; 0.0141 0.5139 0.5004; 0.9798 0.7430 0.2545; 0.9809 0.7435 0.7501; 0.2262 0.0027 0.2538; 0.2341 0.0093 0.7482; 0.2623 0.2420 0.9930; 0.2630 0.2384 0.4989; 0.2342 0.5130 0.7465; 0.2700 0.7443 0.9987; 0.2640 0.7432 0.5018; 0.5220 0.0071 0.9999; 0.5136 0.0028 0.5026; 0.4846 0.2407 0.7520; 0.5149 0.5095 0.9915; 0.4861 0.7412 0.2468; 0.7373 0.0060 0.2497; 0.7348 0.0136 0.7467; 0.7701 0.2411 0.0014; 0.7729 0.2482 0.5063; 0.7354 0.5094 0.7514; 0.7660 0.7366 0.9981; 0.7622 0.7428 0.5001", "W": "0.2334 0.5097 0.2467; 0.4876 0.2324 0.2555", "O": "0.1412 0.1495 0.1302; 0.1136 0.1442 0.3776; 0.1348 0.1452 0.6228; 0.1260 0.1537 0.8698; 0.0723 0.4188 0.1893; 0.1933 0.4148 0.4146; 0.0734 0.4087 0.6723; 0.1831 0.4101 0.9284; 0.1477 0.6347 0.1304; 0.1163 0.6404 0.3703; 0.1286 0.6488 0.6235; 0.1162 0.6440 0.8761; 0.0702 0.9019 0.1858; 0.1796 0.9111 0.4306; 0.0633 0.9135 0.6814; 0.1896 0.9029 0.9190; 0.3955 0.1294 0.1304; 0.3634 0.1030 0.3695; 0.3831 0.1127 0.6205; 0.3685 0.1008 0.8781; 0.3058 0.3575 0.1846; 0.4326 0.3244 0.4051; 0.3228 0.3475 0.6658; 0.4280 0.3390 0.9289; 0.3794 0.5937 0.1301; 0.3506 0.6049 0.3624; 0.3671 0.6091 0.6232; 0.3659 0.6022 0.8794; 0.3180 0.8433 0.1794; 0.4321 0.8365 0.4292; 0.3143 0.8525 0.6668; 0.4354 0.8385 0.9474; 0.6349 0.1447 0.1276; 0.6039 0.1439 0.3640; 0.6352 0.1532 0.6188; 0.6164 0.1445 0.8741; 0.5493 0.3805 0.1798; 0.6823 0.3993 0.4342; 0.5693 0.4094 0.7019; 0.6829 0.4081 0.9423; 0.6205 0.6414 0.1206; 0.6149 0.6572 0.3749; 0.6430 0.6407 0.6253; 0.6254 0.6385 0.8778; 0.5664 0.9129 0.1823; 0.6835 0.9182 0.4323; 0.5686 0.9263 0.6765; 0.6823 0.9095 0.9280; 0.8796 0.1029 0.1312; 0.8626 0.1119 0.3768; 0.8871 0.1081 0.6267; 0.8631 0.1141 0.8698; 0.8282 0.3365 0.1716; 0.9394 0.3447 0.4275; 0.8241 0.3439 0.6798; 0.9386 0.3399 0.9297; 0.8936 0.6142 0.1209; 0.8707 0.6122 0.3817; 0.8851 0.6072 0.6261; 0.8693 0.5964 0.8754; 0.8124 0.8373 0.1801; 0.9300 0.8462 0.4271; 0.8153 0.8437 0.6773; 0.9244 0.8294 0.9230"}}, "notes_on_the_results": {"doubts": ["The cell that is listed as tetragonal is so only on average. It has distorted with the cell's own period, and only 35% of the Hf and Zr that could have eight bonds keep them. An undistorted tetragonal phase would lie higher.", "In LDA, the Pbcn phase relaxed to a structure nearer to the polar phase. It ended 0.11 Å rms from the pure polar phase, with 0 atoms over 0.7 Å from its sites, and 3% of the way to another variant of it."]}, "run_times": ["one phase's search with PET-MAD, and its r²SCAN+rVV10 relaxations in our DFT code, 20 runs (96 atoms): 115 to 2,079 s each on 8 vCPUs (AMD EPYC 9755, Intel Xeon).", "tighter r²SCAN+rVV10 relaxations of the phases in our DFT code, 15 runs (96 atoms): 67 to 133 s each on 8 vCPUs (AMD EPYC 9755).", "r²SCAN+rVV10 single points in our DFT code, with a search for lower electronic states and Bader charges (96 atoms): 2,512 s on 8 vCPUs (AMD EPYC 9755).", "the phases, bands and saddle relaxed again in r²SCAN, in our DFT code, with steps from PET-MAD (96 atoms): 2,989 s on 8 vCPUs (AMD EPYC 9755).", "tighter r²SCAN relaxations of the phases in our DFT code (96 atoms): 402 s on 8 vCPUs (AMD EPYC 9755).", "r²SCAN single points in our DFT code, with a search for lower electronic states (96 atoms): 1,281 s on 8 vCPUs (AMD EPYC 9755).", "the phases, bands and saddle relaxed again in PBEsol, in our DFT code, with steps from PET-MAD (96 atoms): 1,658 s on 8 vCPUs (AMD EPYC 9755).", "tighter PBEsol relaxations of the phases in our DFT code (96 atoms): 230 s on 8 vCPUs (AMD EPYC 9755).", "PBEsol single points in our DFT code, with a search for lower electronic states (96 atoms): 253 s on 8 vCPUs (AMD EPYC 9755).", "the phases, bands and saddle relaxed again in LDA, in our DFT code, with steps from PET-MAD (96 atoms): 3,387 s on 8 vCPUs (AMD EPYC 9755).", "tighter LDA relaxations of the phases in our DFT code (96 atoms): 269 s on 8 vCPUs (AMD EPYC 9755).", "LDA single points in our DFT code, with a search for lower electronic states (96 atoms): 213 s on 8 vCPUs (AMD EPYC 9755).", "HSE06 single points in our DFT code, with a search for lower electronic states, 2 runs (96 atoms): 80 to 89 s each on one H100.", "r²SCAN+rVV10 single points in our DFT code, with a search for lower electronic states, 3 runs (96 atoms): 228 to 422 s each on 8 vCPUs (AMD EPYC 9755)."]}